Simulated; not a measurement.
{"formula": "BaY3(BO3)4", "space_group": "R32", "property": "orbital make-up of the electronic states", "method": {"name": "r²SCAN, with Löwdin's projections of the states", "program": "our DFT code", "known_error": "In our tests on 61 crystals, our DFT code and VASP agreed within 0.05 eV on a centre and 1 point on a share nine times in ten, but another choice of orbitals often changes a share by 10 to 60% of itself, and typically moves a centre by 0.1 eV, or by 0.3 for an early metal's d and 0.7 for a metal's p."}, "notes": ["Our DFT code projects the states on free atoms' orbitals, made orthogonal by Löwdin's method, and our own script averages over energy, so counts and shares are approximate.", "A shell's centre is the mean energy of the middle 80% of its filled states, over all its element's atoms, and its marks are the means around their 10% and 90% points. Its count includes its share of the bonds, so a formally empty shell has one too.", "What a shell has below the lowest energy that is counted, as in the 2s bands of N, O and F, is left out, so its count can be short.", "Energies are from the Fermi level, and states are counted down to −12 eV, or −17 for Ba 5p. A shell may have gaps between its marks, so its centre is a mean and needn't be a level. Weight in a distant band can pull a mark far out, and the centre too.", "Densities of states are of both spins, and are converged to about 5%, except beside narrow peaks and in dips. Those at the Fermi level are averaged over about 0.1 eV, so beside a steep edge they take in its tail.", "The rest of the states lies in shells that aren't named, such as most elements' outer s, or in no orbital, as between the atoms. Most metals' empty p shells aren't projected on, so their neighbours' counts and shares take in part of that weight.", "The empty d shell of Ba is projected on for the shares, and not for the counts.", "The d shells of Ba and Y are wide enough to take in part of the neighbours' states, so their weight in the filled states and at the Fermi level can be too high.", "These states are calculated without spin–orbit coupling, which would split Ba 5p.", "The remaining notes are on the crystal's structure and ground state.", "Without a U, r²SCAN can turn an insulating oxide or halide with moments into a metal.", "r²SCAN can give a metal moments that are too large, or that the real one lacks, and can choose the wrong order."], "caution": "The crystal's structure or ground state is in some doubt; see the notes after the results.", "values": {"filled_shells": {"Ba 5p": {"electrons_per_atom": 5.9, "centre_eV": -10.2, "lower_mark_eV": -10.3, "upper_mark_eV": -8.8}, "Y 4d": {"electrons_per_atom": 1.1, "centre_eV": -3.1, "lower_mark_eV": -5.6, "upper_mark_eV": -1.1}, "B 2p": {"electrons_per_atom": 1.0, "centre_eV": -4.12, "lower_mark_eV": -4.8, "upper_mark_eV": -3.2}, "O 2p": {"electrons_per_atom": 4.9, "centre_eV": -2.52, "lower_mark_eV": -5.3, "upper_mark_eV": -0.6}}, "states_at_the_fermi_level_per_eV_per_atom": 0.46, "mean_states_per_eV_per_atom_in_ranges_from_the_fermi_level": {"−1.5 to 0 eV": 0.74, "−0.3 to 0 eV": 0.41, "0 to 0.3 eV": 0.16, "0 to 1.5 eV": 0.033}, "shares_at_the_fermi_level_percent": {"O 2p": 95, "Y 4d": 2, "Ba 5d": 1, "the rest": 2}, "states_at_the_fermi_level_per_eV_per_atom_of_its_element": {"Ba 5d": 0.074, "Y 4d": 0.072, "B 2p": 0.007, "O 2p": 0.72}}, "structure": {"cell": {"a": 10.252, "c": 8.785}, "sites": [["Ba", "3a", 0, 0, 0], ["Y", "9d", 0.545, 0, 0], ["B", "3b", 0, 0, 0.5], ["B", "9e", 0.4542, 0, 0.5], ["O", "9e", 0.5891, 0, 0.5], ["O", "9e", 0.8654, 0, 0.5], ["O", "18f", 0.0105, 0.2119, 0.1886]], "relaxed_in": "r²SCAN", "starting_structure": "a calculated one from the Alexandria database"}, "ground_state": {"method": "r²SCAN", "program": "our DFT code", "energy_above_hull_meV_per_atom": 77, "magnetic_order": "ferromagnetic", "kind_of_order_is_decided_in_this_method": false}, "notes_on_the_results": {"notes": ["Within 1.5 eV of the Fermi level the density of states, per eV and atom and averaged over about 0.1 eV, is highest (1.35) at −1.15 eV. It stays above half of that from −2.23 to −0.93 eV, which reaches beyond those 1.5 eV. Within 1.5 eV of the Fermi level it is lowest (0.000) at the upper end of that range.", "The remaining notes are on the crystal's structure and ground state.", "The magnetic order is undecided, since no order with opposed spins was tried.", "The ground state's Fermi level lies about 0.3 eV below a gap of about 5.3 eV, with 1 hole between them for every 20 atoms. A functional without exact exchange, or a high symmetry, can spread out a carrier that the real crystal traps."]}, "run_times": {"this_property": ["Our DFT code, r²SCAN single point with density of states, 2 runs (20 atoms, 6×6×6 k-mesh, 11×11×11 k-mesh for the density of states, spin-polarised): 1.9 to 2.3 min each on 16 vCPUs (AMD EPYC).", "Of these, the runs added for the analysis of the shells (methods run: r²SCAN) used 37 vCPU-minutes.", "Of these, the runs added for the analysis of the Fermi level (methods run: r²SCAN) used 30 vCPU-minutes.", "A calculation may also rest on runs that weren't added for it."]}}